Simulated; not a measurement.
{"series": "surface segregation, as the crystal changes (dopant: Ge; its sublattice: cation sites; face: (0001)-2×2 with metal adatoms; cover: none)", "what_changes": "the crystal", "about": "These values are gathered from the members' own records, and the series may have further members that aren't given here. A pair of members is compared in the methods that have both. The methods disagree on it if two put it in opposite orders, each by more than any stated margin, and it's otherwise too close to tell if one is within that margin. Signs are counted likewise. A percentage is null where the mean size is within the margin. Agreement between methods doesn't show that they're right.", "quantities": [{"quantity": "the segregation energy from a deep layer to the lowest site in the outermost layer of the atoms that it replaces, with any cover left in place, in eV", "methods_and_checks": ["Plane-wave PAW DFT on slabs in the DFT code, with no zero-point terms. The structures were relaxed with r²SCAN+rVV10, and any other method is a single point on those. This sort of step missed our check against measurements. Against 6 measured segregation enthalpies on Si(001) and Ge(001), r²SCAN+rVV10 was off by 0.29 eV on average (53% of their mean size), and too low in 4. On the same structures the error was 0.30 eV (53%) in HSE06-D3(BJ), 0.26 eV (47%) in rev-vdW-DF2, 0.28 eV (51%) in RPBE. Of 9 differences over 0.3 eV between those cases, r²SCAN+rVV10 had the right sign in 8, and was off by 0.39 eV (72%) on average. The references are all one laboratory's, from growth that may not have reached equilibrium, and no compound was checked. RPBE has no dispersion term, so can put a state that dispersion binds, as it does a large adsorbed molecule, far too high. The methods' agreement is therefore also counted without it. "], "members": [{"member": "GaN", "note": "Its own record lists a doubt.", "r²SCAN+rVV10": -1.92, "HSE06-D3(BJ)": -2.14, "rev-vdW-DF2": -1.45, "RPBE": -1.48}, {"member": "InN", "note": "Its own record lists a doubt.", "r²SCAN+rVV10": 0.19, "HSE06-D3(BJ)": 0.1, "rev-vdW-DF2": 0.45, "RPBE": 0.55}], "agreement": {"margin": 0.03, "all methods but RPBE": {"on_each_member's_sign": {"agree": 2, "disagree": 0}, "on_each_pair's_order": {"agree": 1, "disagree": 0}}, "all methods": {"on_each_member's_sign": {"agree": 2, "disagree": 0}, "on_each_pair's_order": {"agree": 1, "disagree": 0}}, "HSE06-D3(BJ) against r²SCAN+rVV10": {"on_each_member's_sign": {"agree": 2, "disagree": 0}, "on_each_pair's_order": {"agree": 1, "disagree": 0}, "mean_difference": -0.155, "mean_absolute_difference_as_percent_of_the_mean_size": 14.7, "mean_absolute_difference_in_changes_between_members_as_percent_of_their_mean_size": 6.2}, "rev-vdW-DF2 against r²SCAN+rVV10": {"on_each_member's_sign": {"agree": 2, "disagree": 0}, "on_each_pair's_order": {"agree": 1, "disagree": 0}, "mean_difference": 0.365, "mean_absolute_difference_as_percent_of_the_mean_size": 34.6, "mean_absolute_difference_in_changes_between_members_as_percent_of_their_mean_size": 10.0}, "RPBE against r²SCAN+rVV10": {"on_each_member's_sign": {"agree": 2, "disagree": 0}, "on_each_pair's_order": {"agree": 1, "disagree": 0}, "mean_difference": 0.4, "mean_absolute_difference_as_percent_of_the_mean_size": 37.9, "mean_absolute_difference_in_changes_between_members_as_percent_of_their_mean_size": 3.8}}}, {"quantity": "the segregation energy from a deep layer to the lowest site in the second outermost layer of the atoms that it replaces, with any cover left in place, in eV", "methods_and_checks": ["Plane-wave PAW DFT on slabs in the DFT code, with no zero-point terms. The structures were relaxed with r²SCAN+rVV10, and any other method is a single point on those. This sort of step missed our check against measurements. Against 6 measured segregation enthalpies on Si(001) and Ge(001), r²SCAN+rVV10 was off by 0.29 eV on average (53% of their mean size), and too low in 4. On the same structures the error was 0.30 eV (53%) in HSE06-D3(BJ), 0.26 eV (47%) in rev-vdW-DF2, 0.28 eV (51%) in RPBE. Of 9 differences over 0.3 eV between those cases, r²SCAN+rVV10 had the right sign in 8, and was off by 0.39 eV (72%) on average. The references are all one laboratory's, from growth that may not have reached equilibrium, and no compound was checked. RPBE has no dispersion term, so can put a state that dispersion binds, as it does a large adsorbed molecule, far too high. The methods' agreement is therefore also counted without it. "], "members": [{"member": "GaN", "note": "Its own record lists a doubt. The program warned of one of its states in rev-vdW-DF2 and RPBE.", "r²SCAN+rVV10": -1.23, "HSE06-D3(BJ)": -1.4, "rev-vdW-DF2": -1.05, "RPBE": -1.07}, {"member": "InN", "note": "Its own record lists a doubt.", "r²SCAN+rVV10": -0.15, "HSE06-D3(BJ)": -0.19, "rev-vdW-DF2": -0.15, "RPBE": -0.15}], "agreement": {"margin": 0.03, "all methods but RPBE": {"on_each_member's_sign": {"agree": 2, "disagree": 0}, "on_each_pair's_order": {"agree": 1, "disagree": 0}}, "all methods": {"on_each_member's_sign": {"agree": 2, "disagree": 0}, "on_each_pair's_order": {"agree": 1, "disagree": 0}}, "HSE06-D3(BJ) against r²SCAN+rVV10": {"on_each_member's_sign": {"agree": 2, "disagree": 0}, "on_each_pair's_order": {"agree": 1, "disagree": 0}, "mean_difference": -0.105, "mean_absolute_difference_as_percent_of_the_mean_size": 15.2, "mean_absolute_difference_in_changes_between_members_as_percent_of_their_mean_size": 12.0}, "rev-vdW-DF2 against r²SCAN+rVV10": {"on_each_member's_sign": {"agree": 2, "disagree": 0}, "on_each_pair's_order": {"agree": 1, "disagree": 0}, "mean_difference": 0.09, "mean_absolute_difference_as_percent_of_the_mean_size": 13.0, "mean_absolute_difference_in_changes_between_members_as_percent_of_their_mean_size": 16.7}, "RPBE against r²SCAN+rVV10": {"on_each_member's_sign": {"agree": 2, "disagree": 0}, "on_each_pair's_order": {"agree": 1, "disagree": 0}, "mean_difference": 0.08, "mean_absolute_difference_as_percent_of_the_mean_size": 11.6, "mean_absolute_difference_in_changes_between_members_as_percent_of_their_mean_size": 14.8}}}]}